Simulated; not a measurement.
{"formula": "Ca2GeO4", "space_group": "Pnma", "property": "barrier to an ion's migration", "of": {"ion": "Ca", "charge": 2, "mechanism": "interstitial", "path": "the easiest that leads in all three directions"}, "method": {"name": "r²SCAN in a supercell, on paths from nudged elastic bands in the learned potential PET-MAD", "program": "The DFT code, with UPET 0.3.1 and ASE 3.30 for the paths", "known_error": "For insulators' own interstitials we have compared only four barriers with measurements, and plain r²SCAN was 0.2 to 0.4 eV too low for F in three fluorites, and 0.06 for Ag in AgBr; the highest of those barriers is about 1.0 eV."}, "notes": ["The barrier is the least energy, above the lowest form of one isolated interstitial, at which the hops that were found join into one network in three directions. The energy to make the interstitial, its binding to other defects, and zero-point motion are left out.", "The supercell has 56 atoms and repeats every 8.6 Å, with the crystal's lattice held. The interstitial is made by adding Ca²⁺, against a uniform background charge, so no polaron goes with it.", "The potential's own figures, the hops' lengths and the size corrections come from structures that the learned potential PET-MAD relaxed and DFT didn't. The potential was trained on r²SCAN, and has no notion of charge.", "Each energy has its own size correction, for the strain between the defect and its periodic copies, which the potential finds in a cell of 224 atoms. By a sum over point charges, the charge's interaction with its copies makes the barrier too high by about 0.8 eV divided by the static permittivity, which wasn't calculated.", "An element's sites are numbered in the order in which the structure lists them.", "The search follows a limited number of forms and hops, and can miss a lower path.", "Fixed settings of the search for hops, unless a run says otherwise: BFGS relaxes the defect's forms to 0.015 eV/Å or for 150 steps, whichever comes first. Each hop is first relaxed halfway along, in up to 5 of the roomiest ways past the atoms in between. Only hops that may bear on a barrier, and a few more, get a band, by one of those ways. Another way gets one only if its middle lies below that band's top, so a lower way can be missed. A band starts with 5 to 9 images between its ends, and has springs of 1 eV/Å² and the improved tangent. FIRE moves it to 0.3 eV/Å or for 25 steps, and then, with its top image climbing and looser limits for the others, to 0.04 eV/Å or for 80 steps. A band that passes a resting place is split there. A top image that hasn't settled is then moved on its own, by BFGS. A hop is given up if its ends relax to other places, if over 0.12 eV/Å is left on its top image, or if an atom jumps over 2.2 Å between images. In a larger cell BFGS relaxes each form and saddle to 0.01 eV/Å or for 110 steps, with a saddle kept from moving along its unstable mode, or along its band if none is found. It counts as lost there if its fastest atom's distance to one of its 4 nearest neighbours changes by over 0.3 Å. Any band still running 120 minutes into the search is stopped, and so is any relaxation at 180 minutes.", "Fixed settings of the denser bands in PET-MAD: up to 12 hops that still have no saddle, and may decide the easiest path or the barrier that was asked for, get such bands from two starts, and keep the lower. Those have 7 to 35 images between their ends, whatever number the run has set, and springs of 5 eV/Å². FIRE moves them whole for up to 250 steps, and only then do their top images climb, by BFGS. They are given up 220 minutes into the search, and in this potential the search's other two limits on time are 180 minutes longer than usual.", "Fixed settings of DFT's correction of a hop: it takes up to 10 quasi-Newton steps, which start from the potential's force constants and move no atom over 0.2 Å. They end once the next is predicted to change the energy by under 0.02 eV, or 0.06 after the last that is allowed, and that change is added. A saddle whose first forces reach 0.15 eV/Å (rms) is also tested by a step off it, if any step is left.", "The remaining notes are on the crystal's structure and ground state.", "The gap in r²SCAN is typically 20 to 30% too narrow, by our tests."], "caution": "The crystal's structure or ground state is in some doubt; see the notes after the results.", "values": {"barrier_in_all_three_directions_eV": 1.41, "hops_calculated_in_DFT": [{"between": "form A and form B", "atoms_move_by_Å": [2.85, 2.69, 1.59], "saddle_above_the_lowest_form_eV": 1.41}, {"between": "form A and form B", "atoms_move_by_Å": [3.52, 1.59], "saddle_above_the_lowest_form_eV": 1.43}], "neighbours_of_the_ion_that_moves_farthest": {"at_the_limiting_saddle": "4 O at 2.12 to 2.39 Å, 1 more O at 2.59 Å and 2 Ge at 2.95 to 3.00 Å", "nearest_other_atom_there": "O at 3.00 Å", "nearest_O_there_had_they_not_moved": "1.83 to 2.65 Å"}, "size_correction_in_the_barrier_eV": -0.22, "by_the_learned_potential_alone": {"barrier_in_all_three_directions_eV": 1.47, "energies_along_the_limiting_hop_without_size_correction_eV": [0.0, 0.47, 0.74, 1.16, 1.69, 1.39, 1.06, 0.73, 0.45], "limiting_hop_bows_by_Å": 1.0}}, "structure": {"cell": {"a": 11.388, "b": 6.778, "c": 5.238}, "sites": [["Ca", "4a", 0, 0, 0], ["Ca", "4c", 0.2204, 0.25, 0.4922], ["Ge", "4c", 0.4039, 0.25, 0.9303], ["O", "4c", 0.0461, 0.25, 0.7124], ["O", "4c", 0.4072, 0.25, 0.2634], ["O", "8d", 0.1637, 0.5438, 0.2837]], "relaxed_in": "r²SCAN", "starting_structure": "a measured one from the Crystallography Open Database"}, "ground_state": {"method": "r²SCAN", "program": "dft", "energy_above_hull_meV_per_atom": 0, "magnetic_order": "none"}, "notes_on_the_results": {"notes": ["As the potential relaxes it, without DFT, the interstitial can rest in several forms. Form A is at (0.19, 0.25, 0.03), with 5 O at 2.24 to 2.43 Å, 1 more O at 2.66 Å, 1 Ge at 2.65 Å and 4 Ca at 2.86 to 3.09 Å. Form B, which is 0.39 eV higher, is a pair of Ca atoms 3.19 Å apart, in place of one on a site of Ca1.", "The path also needs 1 other kind of hop, with a lower saddle, which this calculation left to the potential.", "On the potential's interstitial and saddle, r²SCAN found forces of 0.13 eV/Å (rms). Relaxing them in r²SCAN moved atoms by up to 0.06 Å. That took 1 step for the interstitial and 1 step for the saddle.", "Of 23 candidate hops, the potential has a finished band for 19. The search dropped 1 of the 23 beforehand, for lying over about 5 eV halfway or for sliding to another resting place. With no correction for the cell's size, it has the limiting hop's top at 1.69 eV. The lowest hops that this calculation left to the potential are one from form A to form B, in which 2 atoms move together, by 1.61 and 1.59 Å, with its top at 0.62 eV; one from form A to form B, in which 3 atoms move together, by 2.78, 2.44 and 1.59 Å, at 1.17 eV; one from form A to form A, in which 2 atoms move together, by 2.85 and 2.44 Å, at 1.17 eV. Those with no finished band include one from form B to form B, in which 3 atoms move, by 3.84, 1.59 and 1.59 Å, whose roughly relaxed middle lies at 2.19 eV.", "The easiest path, which crosses the crystal along b, takes 0.47 eV, by a calculation that rests partly on structures which only the potential relaxed.", "In the supercell the potential has 0.62 eV for the saddle that limits its own easiest path, and on the same structures, with no atom moved, a second potential, PET-OMat, has 0.51 eV.", "The remaining notes are on the crystal's structure and ground state.", "Learned potentials relaxed some other structures of this formula and put them higher, and DFT didn't calculate them, so one may still be lower."]}, "run_times": {"this_property": ["The learned potential PET-MAD, relaxations and nudged elastic bands for an interstitial's hops, then single points of the smaller cell in PET-OMat (57 atoms, at least 19 paths, minima and saddles relaxed again with 225 atoms): 4.5 h on 16 vCPUs (AMD EPYC).", "The learned potential PET-MAD, finite-difference Hessian to precondition DFT's steps, 3 runs (57 atoms): 37 to 44 s each on 4 vCPUs, summing to 2.0 min.", "r²SCAN single point, 6 runs (57 atoms, 1 k-point, charged cell): 15 to 24 s each on 4 vCPUs (Intel Xeon), summing to 1.9 min.", "Together these used 72 vCPU-hours."]}}